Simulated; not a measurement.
{"formula": "C12H14Cl2N2Sn", "space_group": "P2_1/c", "property": "electric field gradients and quadrupole couplings", "method": {"name": "r²SCAN+rVV10", "program": "dft", "known_error": "In our tests on 74 crystals, 83 quadrupole couplings of various elements lay typically 10% from the measured ones, and within 25% four times in five, though small ones can be far off."}, "notes": ["The gradients are for atoms at rest. Vzz is the tensor's principal value of largest size. A coupling is the size of eQVzz/h, for the isotope's tabulated quadrupole moment Q (Stone, IAEA, INDC(NDS)-0833, 2021). A site's number counts its element's sites in the structure's order.", "Spin–orbit coupling is left out, which can move the gradients at and beside Sn. In our tests it moved some heavy elements' by next to nothing, and Bi's in Bi₂Se₃ by over half.", "Our tests had no ²H, and no ¹⁴N in a molecule. Where water or a CH₃, NH₃ or NH₄ group turns, a measured coupling is an average, and can be far smaller.", "The remaining notes are on the crystal's structure and ground state.", "The gap in r²SCAN+rVV10 is typically 20 to 30% too narrow, by our tests."], "caution": "Some of these results are doubtful; see the notes after them.", "values": {"sites": {"N": {"Vzz_1e21_V_per_m2": -6.34, "asymmetry": 0.17, "isotope": "14N", "quadrupole_coupling_size_MHz": 3.14, "highest_NQR_line_MHz": 2.49}, "H1": {"Vzz_1e21_V_per_m2": 2.72, "asymmetry": 0.08, "isotope": "2H", "quadrupole_coupling_size_MHz": 0.188, "highest_NQR_line_MHz": 0.145}, "H2": {"Vzz_1e21_V_per_m2": 2.9, "asymmetry": 0.02, "isotope": "2H", "quadrupole_coupling_size_MHz": 0.2, "highest_NQR_line_MHz": 0.151}, "H3": {"Vzz_1e21_V_per_m2": 2.87, "asymmetry": 0.02, "isotope": "2H", "quadrupole_coupling_size_MHz": 0.199, "highest_NQR_line_MHz": 0.15}, "H4": {"Vzz_1e21_V_per_m2": 2.74, "asymmetry": 0.08, "isotope": "2H", "quadrupole_coupling_size_MHz": 0.189, "highest_NQR_line_MHz": 0.146}, "H5": {"Vzz_1e21_V_per_m2": 2.81, "asymmetry": 0.02, "isotope": "2H", "quadrupole_coupling_size_MHz": 0.194, "highest_NQR_line_MHz": 0.147}, "H6": {"Vzz_1e21_V_per_m2": 2.78, "asymmetry": 0.08, "isotope": "2H", "quadrupole_coupling_size_MHz": 0.192, "highest_NQR_line_MHz": 0.148}, "H7": {"Vzz_1e21_V_per_m2": 2.79, "asymmetry": 0.08, "isotope": "2H", "quadrupole_coupling_size_MHz": 0.193, "highest_NQR_line_MHz": 0.148}, "Sn": {"Vzz_1e21_V_per_m2": -52.0, "asymmetry": 0.05}, "C1": {"Vzz_1e21_V_per_m2": 3.12, "asymmetry": 0.87}, "C2": {"Vzz_1e21_V_per_m2": 0.84, "asymmetry": 0.14}, "C3": {"Vzz_1e21_V_per_m2": 3.05, "asymmetry": 0.12}, "C4": {"Vzz_1e21_V_per_m2": 3.15, "asymmetry": 0.83}, "C5": {"Vzz_1e21_V_per_m2": 3.4, "asymmetry": 0.35}, "C6": {"Vzz_1e21_V_per_m2": 3.06, "asymmetry": 0.1}, "Cl": {"Vzz_1e21_V_per_m2": 10.0, "asymmetry": 0.24, "Vzz_axis": "towards a neighbouring Sn", "isotope": "35Cl", "quadrupole_coupling_size_MHz": 19.8, "highest_NQR_line_MHz": 9.99}}}, "structure": {"cell": {"a": 6.328, "b": 10.01, "c": 10.642, "beta": 97.48}, "sites": [["N", "4e", 0.1871, 0.2065, 0.9944], ["H", "4e", 0.0519, 0.2142, 0.6438], ["H", "4e", 0.1294, 0.5047, 0.7512], ["H", "4e", 0.2001, 0.6587, 0.6822], ["H", "4e", 0.2628, 0.0071, 0.6557], ["H", "4e", 0.3545, 0.5116, 0.6655], ["H", "4e", 0.3393, 0.1435, 0.8455], ["H", "4e", 0.4443, 0.6546, 0.1622], ["Sn", "2a", 0, 0, 0], ["C", "4e", 0.1678, 0.1966, 0.579], ["C", "4e", 0.1955, 0.5504, 0.6721], ["C", "4e", 0.2864, 0.0803, 0.5838], ["C", "4e", 0.3252, 0.2248, 0.911], ["C", "4e", 0.4335, 0.0607, 0.4981], ["C", "4e", 0.4487, 0.1616, 0.409], ["Cl", "4e", 0.2673, 0.6178, 0.373]], "relaxed_in": "r²SCAN+rVV10", "starting_structure": "a measured one from the Crystallography Open Database"}, "ground_state": {"method": "r²SCAN+rVV10", "program": "dft", "energy_above_hull_meV_per_atom": 188, "magnetic_order": "none"}, "notes_on_the_results": {"notes": ["By Löwdin's projections, Cl's p orbital along the axis of Vzz holds 1.74 electrons, and the two across it 1.93 each on average. These counts move charge from anions to cations, so they compare only between sites with like neighbours, and to about 0.03 electron. In our tests an imbalance of under 0.2 electron followed the gradient poorly.", "Where the asymmetry is near 1, Vzz's sign and axis say little."]}, "run_times": {"this_property": ["r²SCAN+rVV10 single point with electric field gradients (62 atoms, 60 k-points): 24 s on 16 vCPUs (AMD EPYC).", "r²SCAN+rVV10 single point (62 atoms, 60 k-points): 30 s on 16 vCPUs (AMD EPYC).", "Together these used 14 vCPU-minutes."]}}